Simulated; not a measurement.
{"formula": "ScMoO4", "space_group": "Pbcn", "property": "refractive index and optical absorption", "method": {"name": "r²SCAN+U by independent particles, moved to HSE06's gap, without excitons, local fields, phonons or spin–orbit coupling", "program": "dft", "known_error": "We have no test on magnets, and in our tests on 54 other crystals with direct gaps over 1.2 eV, it missed the refractive index measured below the gap by 3% on average."}, "notes": ["Those differ slightly, which adds to the error of any difference between the runs, and can by itself fail a check.", "In a magnet one shift for all transitions is crude, and those within an ion's own shell, which colour many such crystals, are missing.", "The onsets share the error of HSE06's gap. In our one test on a magnet of a 4d or 5d metal HSE06's gap was about 2 eV wider than the measured one, and in 44 magnetic insulators of 3d metals it missed by 0.7 eV on average.", "The remaining notes are on the crystal's structure and ground state.", "The gap in r²SCAN+U may be too narrow, but a U on Mo or W can also open a gap in a crystal that is really a metal.", "r²SCAN+U can choose the wrong magnetic order, or give one to a crystal that really has none.", "A U can give moments to a compound with one d electron that really has none, as it does the metal SrVO₃, and VO₂, whose ions really pair."], "caution": "Some of these results are doubtful; see the notes after them.", "values": {"refractive_index_at_long_wavelengths": 2.52, "electronic_permittivity": 6.37, "refractive_index_at_589_nm": 2.58, "refractive_index_at_589_nm_by_polarisation": {"along a": 2.61, "along b": 2.59, "along c": 2.61}, "birefringence_at_long_wavelengths": 0.121, "birefringence_at_589_nm": 0.02, "abbe_number": null, "onset_of_direct_absorption_at_1_per_μm_eV": 1.61, "onset_above_band_gap_eV": 0.21, "onset_of_direct_absorption_at_10_per_μm_eV": 1.74, "direct_absorption_at_589_nm_per_μm": 12, "efficiency_of_an_ideal_solar_cell_0.5_μm_thick_by_direct_absorption_percent": 25.1}, "structure": {"cell": {"a": 4.747, "b": 5.75, "c": 10.144}, "sites": [["Sc", "4a", 0, 0, 0], ["Mo", "4c", 0, 0.3385, 0.25], ["O", "8d", 0.2041, 0.281, 0.0925], ["O", "8d", 0.2389, 0.0553, 0.3263]], "relaxed_in": "r²SCAN+U (U = 2.7 eV on Mo)", "starting_structure": "a calculated one from the Alexandria database"}, "ground_state": {"method": "r²SCAN+U", "program": "dft", "energy_above_hull_meV_per_atom": 37, "magnetic_order": "antiferromagnetic"}, "notes_on_the_results": {"notes": ["Every transition is moved up by 0.31 eV, which makes the least direct gap 1.53 eV, as in HSE06. The band gap in HSE06 is 1.40 eV, and without phonons nothing is absorbed between the two.", "The transition across r²SCAN+U's least direct gap, at Γ, is forbidden or nearly so: its Kane energy 2|p|²/m is under 0.01 eV. The first transition at that point whose mean Kane energy is 1 eV or more lies 2.54 eV higher.", "Some polarisation reaches 1 per μm at 1.60 eV, and at 1.93 eV all of them do, a spread of 0.33 eV. By axis, it is first reached at 1.63 eV along a, 1.60 eV along b and 1.93 eV along c.", "Up to 9 eV, the mean ε₂, smoothed, has peaks of 3.1 at 2.1 eV, 7.6 at 4.6 eV and 4.9 at 6.7 eV.", "Light of 589 nm lies above the direct gap, so the index there is the real part of a complex one, which we haven't tested and which can change fast with the wavelength. The mean index doesn't rise from 656 nm to 486, where it is 2.70 and 2.12, so it has no Abbe number.", "Sunlight (AM1.5G) offers 33.1 mA/cm² above the band gap of 1.40 eV, of which a film 500 nm thick on a mirror, with no reflection at its front, absorbs 25.0 by direct transitions. With only the radiative loss of a perfect absorber with that gap, a film's efficiency would be 25.1%.", "HSE06 can hold up moments and open a false gap in a compound of a 4d or 5d metal that is really a metal, as many ruthenates and molybdates are."]}, "run_times": {"this_property": ["HSE06 single point with band energies (24 atoms, 30 k-points, bands at 1 k-point, spin-polarised): 81 s on 16 vCPUs (AMD EPYC).", "PBEsol+U single point, 2 runs (24 atoms, 12 k-points, spin-polarised): 8 to 15 s each on 4 vCPUs.", "PBEsol+U search for the lowest filling of the orbitals (24 atoms, 12 k-points, spin-polarised, light settings): 40 s on 4 vCPUs (AMD EPYC 9R45).", "HSE06 single point with band energies (24 atoms, 30 k-points, bands at 1 k-point, spin-polarised): 3.0 min on 16 vCPUs (AMD EPYC).", "r²SCAN+U single point with independent-particle optics, 2 runs (24 atoms, 144 k-points, spin-polarised): 64 s (1 k-point for the optics, 70 empty bands) and 12 min (104 empty bands) on 16 vCPUs (AMD EPYC).", "Together these used 4.6 vCPU-hours."]}}